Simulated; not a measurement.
{"formula": "Ag3BiO3", "space_group": "I4_1", "property": "point defect", "of": {"defect": "Pb on Bi's site", "site": ["Bi", "8b", 0.0994, 0.2716, 0.3777]}, "method": {"name": "HSE06 supercell at one k-point, with the atoms held where r²SCAN left them after a search in PBEsol, and corrected for its size", "program": "VASP 6.6.1, with our DFT code for the band gap and the permittivities, and pydefect 0.10.1 for the correction"}, "notes": ["Charges from +1 to −1 were calculated, in a supercell of 112 atoms whose images lie 11.0 Å apart. There, at one mean-value k-point, away from Γ, VASP relaxed nine defect structures with PBEsol, and then, with r²SCAN, the best at each charge that the defect held. A relaxation stops, often at its first step in the second functional, once it is predicted to gain under 4 meV more in the first or 8 meV in the second, and that gain is counted. One that runs out of steps may have up to 50 meV left. The size correction (after Kumagai and Oba) uses a static permittivity of 15.0 to 17.0 by axis. Of two sites it is on the one that is lowest at a charge of −1, by 0.05 eV in PBEsol. Its other charges were started only there, and on another site its levels may differ.", "Spin–orbit coupling is left out, and could move a level in the 6p shell of Pb by half an eV or more, though hardly one in its 6s shell.", "Only the nearest neighbours are listed, so longer bonds may be left out.", "In such a compound of Bi, HSE06's gap may be too wide as well as too narrow, and the levels' depths err with it.", "The remaining notes are on the crystal's structure and ground state.", "r²SCAN puts Cu's and Ag's filled d levels too high, so such a compound's gap is typically 0.8 to 1.5 eV too narrow, and can close."], "caution": "Some of these results are doubtful; see the notes after them.", "structure": {"cell": {"a": 14.276, "c": 8.783}, "sites": [["Ag", "8b", 0.0001, 0.2295, 0], ["Ag", "8b", 0.0263, 0.5886, 0.1168], ["Ag", "8b", 0.054, 0.4095, 0.7849], ["Ag", "8b", 0.0595, 0.9169, 0.2253], ["Ag", "8b", 0.1449, 0.1965, 0.7666], ["Ag", "8b", 0.1492, 0.7158, 0.2464], ["Bi", "8b", 0.0986, 0.7783, 0.6299], ["Bi", "8b", 0.0994, 0.2716, 0.3777], ["O", "8b", 0.0376, 0.9075, 0.6637], ["O", "8b", 0.0354, 0.3994, 0.3377], ["O", "8b", 0.0443, 0.2822, 0.6525], ["O", "8b", 0.0429, 0.7945, 0.3617], ["O", "8b", 0.1254, 0.245, 0.1317], ["O", "8b", 0.1277, 0.7558, 0.8762]], "relaxed_in": "r²SCAN", "starting_structure": "a measured one from the Crystallography Open Database"}, "values": {"host_band_gap_eV": 2.62, "stable_charges": [0, -1], "transition_levels": [{"charges": "0/-1", "above_valence_band_eV": null, "below_conduction_band_eV": null}]}, "ground_state": {"method": "r²SCAN", "program": "our DFT code", "energy_above_hull_meV_per_atom": 3, "magnetic_order": "none"}, "notes_on_the_results": {"notes": ["VASP then ran HSE06 on two of the defect's structures and on the perfect cell, with the atoms held. Those are the states that were stable in r²SCAN or might become so, and the hybrid hasn't tested any other charge. The valence-band top is the perfect cell's highest level, moved by r²SCAN's step from its k-point to the true top, and the gap of 2.6 eV is HSE06's by our DFT code. These values leave out spin–orbit coupling, which narrows the ground state's gap by 0.08 eV.", "A carrier that is widely spread in r²SCAN isn't shown to be localised in the hybrid. In so small a cell its exchange with itself and the size correction then make its level too deep, so that isn't settled. In our tests such acceptors came out 0.15 to 0.35 eV deeper than measured.", "As the Fermi level rises through the gap, the defect's charge goes from 0 to −1. (0/−1) isn't settled, and came out 0.47 eV above the valence-band top and 2.15 eV below the conduction-band bottom. No positive state was found to be stable in the gap.", "Counting from the valence-band top, the study from r²SCAN's energies, in the same gap, has (0/−1) not settled.", "At a charge of −1, it has 5 O at 2.17 to 2.65 Å, where Bi had 5 O at 2.07 to 2.55 Å. At a charge of 0, with one unpaired electron and 66% of the atoms' spin on five O and one Pb, it has 5 O at 2.15 to 2.57 Å, where Bi had 5 O at 2.07 to 2.55 Å.", "At a charge of 0, HSE06 leaves a force of 0.7 eV/Å, net of any in the perfect cell, on an atom, so that state might gain up to some tenths of an eV by relaxing. At a charge of 0 the structure wasn't relaxed in the hybrid, and may spread the hole too far in so polar a crystal, so its level may be deeper."], "on_the_method": {"known_error": "Only two deep acceptors' levels were checked, which were 0.06 and 0.13 eV deeper than measured."}}, "run_times": {"this_property": ["Our DFT code, HSE06 single point with band energies (56 atoms, 2×2×2 k-mesh, bands at 2 k-points): 8.8 min on 32 vCPUs (Intel Xeon).", "Our DFT code, r²SCAN single point with band energies (56 atoms, 24 k-points, bands at 4 k-points): 39 s on 16 vCPUs (Intel Xeon).", "Our DFT code, r²SCAN DFPT Γ-point phonons, permittivity and Born charges with their ground state (56 atoms, 3×3×3 k-mesh, further k-points of its own for the field's response): 21 min on 16 vCPUs (Intel Xeon).", "pydefect, finite-size charge corrections, 17 runs: 2 to 4 s each on 4 vCPUs (AMD EPYC), summing to 49 s.", "Its runs, timed or not, include those on the perfect crystal, and the semilocal search for the defect's structures."]}}